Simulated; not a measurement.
{"formula": "NaPN2", "space_group": "I-42d", "property": "electronic permittivity and Born charges", "method": {"name": "HSE06 perturbation theory, with the ions held, on the structure from r²SCAN", "program": "dft", "known_error": "In our tests of HSE06 on 19 crystals without moments, the electronic permittivity was typically 2% from the measured one, and at worst 35% too low."}, "notes": ["The indices and the reflectance, at normal incidence, hold well below the gap and above the vibrations, and the polarisability is by Clausius and Mossotti's relation. A single permittivity is a mean over directions, and the single index and the reflectance follow from the mean electronic permittivity. The principal indices are listed lowest first, and the birefringence is their spread.", "Tensors have x along a and y in the plane of a and b, and a Born tensor is that of the atom at its site's listed position, with a row for each direction of the field.", "The structure's stability wasn't tested in HSE06.", "The remaining notes are on the crystal's structure and ground state.", "The measured crystal that matches it was made under high pressure, and may be only metastable at normal pressure.", "The gap in r²SCAN is typically 20 to 30% too narrow, by our tests."], "values": {"electronic_permittivity": 3.69, "refractive_index": 1.92, "principal_refractive_indices": [1.911, 1.928, 1.928], "birefringence": 0.017, "reflectance_below_the_gap": 0.1, "electronic_polarisability_Å3_per_formula_unit": 4.85, "electronic_permittivity_tensor": [[3.72, 0, 0], [0, 3.72, 0], [0, 0, 3.65]], "born_charges_e": [{"site": "Na", "mean": 1.07, "tensor": [[1.04, 0.01, 0], [-0.01, 1.04, 0], [0, 0, 1.14]]}, {"site": "P", "mean": 4.02, "tensor": [[4.14, -0.88, 0], [0.88, 4.14, 0], [0, 0, 3.8]]}, {"site": "N", "mean": -2.55, "tensor": [[-1.87, 0, 0], [0, -3.31, 1.13], [0, 1.16, -2.47]]}]}, "structure": {"cell": {"a": 4.959, "c": 6.983}, "sites": [["Na", "4a", 0, 0, 0], ["P", "4b", 0, 0, 0.5], ["N", "8d", 0.3741, 0.25, 0.125]], "relaxed_in": "r²SCAN", "starting_structure": "a measured one from the Crystallography Open Database"}, "ground_state": {"method": "r²SCAN", "program": "dft", "energy_above_hull_meV_per_atom": 0, "magnetic_order": "none"}, "run_times": {"this_property": ["HSE06 single point (8 atoms, 3×3×3 k-mesh): 6 s on 16 vCPUs (AMD EPYC).", "HSE06 DFPT permittivity and Born charges with their ground state (8 atoms, 3×3×3 k-mesh, further k-points of its own for the field's response): 16 s on 16 vCPUs (AMD EPYC).", "Together these used 5.9 vCPU-minutes."]}}